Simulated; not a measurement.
{"formula": "NaAgZrCl6", "space_group": "P-31c", "property": "refractive index and optical absorption", "method": {"name": "r²SCAN+rVV10 by independent particles, moved to HSE06's gap, without excitons, local fields, phonons or spin–orbit coupling", "program": "dft", "known_error": "In our tests on 54 crystals with direct gaps over 1.2 eV, it missed the refractive index measured below the gap by 3% on average, while Abbe numbers were about a quarter too high, and absorption near the edge was often only half the measured."}, "notes": ["The onsets share the error of HSE06's gap. In our tests on nine compounds of Cu with an early transition metal, HSE06 was usually too wide, by 0.3 eV on average, and in two such oxides of Ag it was within 0.25.", "Coordinates of k are in the reciprocal axes of the conventional cell.", "The remaining notes are on the crystal's structure and ground state.", "r²SCAN+rVV10 puts Cu's and Ag's filled d levels too high, so such a compound's gap is typically 1 to 2 eV too narrow, and can close."], "values": {"refractive_index_at_long_wavelengths": 1.85, "electronic_permittivity": 3.41, "refractive_index_at_589_nm": 1.89, "refractive_index_at_589_nm_by_polarisation": {"across c": 1.91, "along c": 1.87}, "birefringence_at_long_wavelengths": 0.03, "birefringence_at_589_nm": 0.037, "abbe_number": 24, "onset_of_direct_absorption_at_1_per_μm_eV": 3.92, "onset_above_band_gap_eV": 0.06, "onset_of_direct_absorption_at_10_per_μm_eV": 3.95, "direct_absorption_at_589_nm_per_μm": 0, "efficiency_of_an_ideal_solar_cell_0.5_μm_thick_by_direct_absorption_percent": 0.1}, "structure": {"cell": {"a": 6.649, "c": 11.859}, "sites": [["Na", "2b", 0, 0, 0], ["Ag", "2c", "1/3", "2/3", 0.25], ["Zr", "2d", "2/3", "1/3", 0.25], ["Cl", "12i", 0.0299, 0.3638, 0.6284]], "relaxed_in": "r²SCAN+rVV10", "starting_structure": "a calculated one from the Alexandria database"}, "ground_state": {"method": "r²SCAN+rVV10", "program": "dft", "energy_above_hull_meV_per_atom": 7, "magnetic_order": "none"}, "notes_on_the_results": {"notes": ["Every transition is moved up by 1.12 eV, which makes the least direct gap 3.92 eV, as in HSE06. The band gap in HSE06 is 3.86 eV, and without phonons nothing is absorbed between the two.", "The transition across r²SCAN+rVV10's least direct gap, at a point near k = (0.44, 0.11, 0.28), is weak: its Kane energy 2|p|²/m is 0.09 eV, as a mean over polarisations (0.12 across c and 0.02 along c). That is summed over the 2 transitions within about 0.03 eV of the lowest. The first transition at that point whose mean Kane energy is 1 eV or more lies 2.15 eV higher. But absorption is strong just above that gap, so the transition across the least direct gap doesn't describe the edge.", "Up to 11 eV, the mean ε₂, smoothed by 0.1 eV, has peaks of 1.7 at 4.1 eV, 3.4 at 6.0 eV and 5.1 at 8.6 eV."]}, "run_times": {"this_property": ["HSE06 single point with band energies (18 atoms, 32 k-points, bands at 2 k-points): 35 s on 16 vCPUs (AMD EPYC).", "r²SCAN+rVV10 single point with independent-particle optics (18 atoms, 48 k-points, 175 bands, k·p interpolation between the k-points): 1.7 min on 4 vCPUs (Intel Xeon).", "r²SCAN+rVV10 single point with independent-particle optics (18 atoms, 48 k-points, 1 k-point for the optics, 47 empty bands): 50 s on 4 vCPUs (Intel Xeon).", "Together these used 20 vCPU-minutes."]}}